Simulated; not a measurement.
{"formula": "ZnBeGe2N4", "space_group": "I-4", "property": "surface energy and band edges", "of": {"face": "(1 1 2)", "terminations": ["ZnBeGe2, with N at 0.51 Å beneath it as cut", "3 N, with N at 0.16 Å beneath it as cut"]}, "method": {"name": "r²SCAN on a slab", "program": "dft"}, "notes": ["The cut breaks 6.1 Ge–N (1.86 to 1.87 Å), 3.1 Be–N (1.80 Å) and 3.1 Zn–N (2.00 Å) bonds per nm², for the two new faces together.", "The slab's two sides differ, so its energy and stress are their means, and any pair of numbers is in the order of the terminations.", "The slab is bare and stoichiometric. A learned potential (PET-OMat) chose its cut.", "The remaining notes are on the crystal's structure and ground state.", "The gap in r²SCAN is typically 20 to 30% too narrow, by our tests."], "caution": "Some of these results are doubtful; see the notes after them.", "structure": {"cell": {"a": 4.352, "c": 8.648}, "sites": [["Zn", "2a", 0, 0, 0], ["Be", "2c", 0, 0.5, 0.25], ["Ge", "2b", 0, 0, 0.5], ["Ge", "2d", 0, 0.5, 0.75], ["N", "8g", 0.2286, 0.2429, 0.3658]], "relaxed_in": "r²SCAN", "starting_structure": "a calculated one from the Open Quantum Materials Database", "slab": {"atoms": 56, "thickness_A": 17.5, "surface_cell": {"a": 5.31, "b": 6.15, "gamma": 90.0}}}, "values": {"mean_surface_energy_J_per_m2": null, "ionisation_energy_eV": null, "electron_affinity_eV": null}, "ground_state": {"method": "r²SCAN", "program": "dft", "energy_above_hull_meV_per_atom": 38, "magnetic_order": "none"}, "notes_on_the_results": {"notes": ["As cut, the slab has an electric field inside, from a polar cut or from charge that passes between its sides, and it wasn't relaxed. Another termination of this face needn't have one. Such a field tilts a slab's levels, and makes its energy depend on its thickness. So its figures are unreliable, and none is given as a value."], "on_the_method": {"known_error": "None applies, since it gives no value."}}, "run_times": {"this_property": ["The learned potential PET-OMat, first guess at the structure, which DFT may not use (8 atoms): 13 s on 4 vCPUs (Intel Xeon).", "The learned potential PET-OMat, screening and relaxations of candidate slabs, 4 runs (at most 128 atoms): from 87 s (1 face) to 10 min (14 faces) on 16 vCPUs, summing to 17 min.", "r²SCAN single point, 16 runs: from 22 s (48 atoms, 16 k-points, cell with vacuum) to 4.7 min (80 atoms, 77 k-points, cell with vacuum) on 16 vCPUs, summing to 25 min.", "r²SCAN single point, 8 runs: from 6 s (8 atoms, 128 k-points) to 84 s (32 atoms, 16 k-points, cell with vacuum) on 4 vCPUs, summing to 4.2 min.", "r²SCAN relaxation in a fixed cell, 5 runs (cell with vacuum): from 14 s (32 atoms, 16 k-points, 5 steps) to 3.9 min (80 atoms, 35 k-points, 5 steps) on 16 vCPUs (AMD EPYC), summing to 6.9 min.", "r²SCAN single point with band energies (48 atoms, 16 k-points, bands at 38 k-points, cell with vacuum): 63 s on 16 vCPUs (AMD EPYC).", "r²SCAN single point with band energies, 2 runs (8 atoms, bands at 1 k-point): 6 s (128 k-points) and 7 s (75 k-points) on 4 vCPUs (AMD EPYC).", "HSE06 single point (8 atoms, 128 k-points): 5 s on 16 vCPUs (AMD EPYC).", "HSE06 single point, 2 runs (cell with vacuum): 2.7 min (32 atoms, 9 k-points) and 23 min (48 atoms, 12 k-points) on 16 vCPUs (AMD EPYC).", "Together these used 21 vCPU-hours.", "These runs were for 5 cuts of its faces together."]}}